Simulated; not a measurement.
{"formula": "USbSe4", "space_group": "C2/m", "property": "magnetic ground state among collinear orders", "method": {"name": "r²SCAN+rVV10", "program": "dft", "known_error": "On compounds of Ce, Yb and the actinides in our tests, it told rightly whether a magnet has a net moment or is an antiferromagnet in 29 of 41, and gave moments to 30 of 43 that have no magnetic order. Its competing phases and elements may have used any of our builds. Put on one zero, their energies agreed within 0.13 meV per atom in nine of ten, but about one magnetic run in fifty ended in another state."}, "notes": ["The moments are spins alone, and a site's is that within a sphere whose radius is about 0.4 of its atom's shortest bond.", "A label such as Se1 counts that element's sites, in the structure's order.", "The values with spin–orbit coupling rest on a further run, with no atom moved and the spins started along c. All the others leave it out. A small change in an actinide's spin doesn't show that the coupling matters little.", "A partly filled 5f shell has several states in r²SCAN, and a calculation can end in one that is up to 0.1 eV per atom above the lowest, with another gap and another ranking of the magnetic orders.", "The moments on uranium are the spins alone, without the orbital moment, which opposes the spin and is usually as large or larger. The real moments on uranium, and their order, may be quite different, or they may vanish.", "r²SCAN puts the filled 5f levels of uranium too high and the empty ones too low, so the real gap may be much wider than r²SCAN's.", "With spin–orbit coupling a gap in r²SCAN+rVV10 is usually too narrow, so it needn't be nearer the real one than the gap without."], "caution": "Some of these results are doubtful; see the notes after them.", "values": {"magnetic_order": "antiferromagnetic", "kind_of_order_is_decided_in_this_method": true, "net_moment_μB_per_formula_unit": 0.0, "site_moments_μB": {"U": [1.38, -1.38], "Se1": [0.08, -0.08]}, "with_spin_orbit": {"sizes_of_spin_moments_μB": {"U": 1.24}}, "without_it_on_the_same_k_points": {"sizes_of_spin_moments_μB": {"U": 1.38}}, "list_of_orders": [{"order": "the ground state's order (spins opposed in all of the U–U pairs at 4.10 Å, all at 7.07 Å and half at 7.32 Å)", "energy_meV_per_magnetic_atom": -12.5}, {"order": "spins opposed in all of the U–U pairs at 4.10 Å, none at 7.07 Å and half at 7.32 Å", "energy_meV_per_magnetic_atom": -10.9}, {"order": "spins opposed in none of the U–U pairs at 4.10 Å, all at 7.07 Å and half at 7.32 Å", "energy_meV_per_magnetic_atom": -3.6}, {"order": "spins opposed in none of the U–U pairs at 4.10 Å, none at 7.07 Å and all at 7.32 Å", "energy_meV_per_magnetic_atom": -2.7}, {"order": "parallel spins", "energy_meV_per_magnetic_atom": 0}]}, "structure": {"cell": {"a": 14.051, "b": 4.1, "c": 7.077, "beta": 120.18}, "sites": [["U", "2a", 0, 0, 0], ["Sb", "2d", 0, 0.5, 0.5], ["Se", "4i", 0.1257, 0, 0.8076], ["Se", "4i", 0.3748, 0, 0.7163]], "relaxed_in": "r²SCAN+rVV10", "starting_structure": "a calculated one from the Alexandria database"}, "ground_state": {"method": "r²SCAN+rVV10", "program": "dft", "energy_above_hull_meV_per_atom": 52}, "notes_on_the_results": {"notes": ["By their coarse meshes of k-points, the list's energies can be several meV off.", "Spins are opposed in all of the U–U pairs at 4.10 Å. The spins form alternating (1 1 −1) layers, 3.5 Å apart.", "This is the lowest state found from 11 collinear starts. The list's distances and energies, per U, are from rougher runs with fewer k-points, on the structure relaxed from parallel spins. With the two compared states relaxed and with the full k-points, this state lies 12.4 meV per U below parallel spins. The list leaves out the state without moments, which lies at +647."]}}